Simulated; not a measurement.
{"formula": "RbLaMgCl6", "space_group": "P-31c", "property": "effective masses", "method": {"name": "r²SCAN+rVV10 without spin–orbit coupling or phonons, as the bare bands' conductivity masses, averaged over each edge's carriers at 300 K", "program": "The DFT code and BoltzTraP2 26.3.1"}, "notes": ["A carrier's mass is the harmonic mean over directions.", "The distance to the next band is the least at one k-point, among the states within 0.1 eV of the edge.", "Spin–orbit coupling splits a degenerate valence top, and can make the holes' density-of-states mass lighter.", "Values are capped at 50 mₑ. A heavier mass is only rough, and the interpolation's noise can make it far too light.", "The remaining notes are on the crystal's structure and ground state.", "The gap of a halide in r²SCAN+rVV10 is typically 25 to 35% too narrow, by our tests."], "caution": "Some of these results are doubtful; see the notes after them.", "structure": {"cell": {"a": 6.974, "c": 13.577}, "sites": [["Rb", "2b", 0, 0, 0], ["La", "2c", "1/3", "2/3", 0.25], ["Mg", "2d", "2/3", "1/3", 0.25], ["Cl", "12i", 0.0301, 0.3882, 0.6408]], "relaxed_in": "r²SCAN+rVV10", "starting_structure": "a calculated one from the Alexandria database"}, "values": {"electron_mass_mₑ": "over 50", "electron_masses_by_direction_mₑ": {"in the ab plane": "over 50", "along c": "over 50"}, "electron_density_of_states_mass_mₑ": 45, "effective_density_of_conduction_states_at_300_K_per_cm3": 7.7e+21, "conduction_bottom_at": "Γ", "distance_to_the_next_conduction_band_eV": 0.0, "hole_mass_mₑ": 13, "hole_masses_by_direction_mₑ": {"in the ab plane": 16, "along c": 9.6}, "hole_density_of_states_mass_mₑ": 20, "effective_density_of_valence_states_at_300_K_per_cm3": 2.3e+21, "valence_top_at": "Γ", "distance_to_the_next_valence_band_eV": 0.0}, "ground_state": {"method": "r²SCAN+rVV10", "program": "dft", "energy_above_hull_meV_per_atom": 83, "magnetic_order": "none"}, "notes_on_the_results": {"notes": ["Electrons, whose edge lies at Γ: 1100 mₑ in the ab plane and 2900 along c, with a harmonic mean of 1400. Their density-of-states mass, with all bands and valleys, is 45.4 mₑ. At the edge's own wavevector, the next band lies 0.01 eV higher. Among the states within 0.1 eV of the edge, that vertical distance falls to zero.", "Two bands meet at the valence top, to within 5 meV."], "on_the_method": {"known_error": "We have no test on bands as narrow as its electrons' and holes', whose masses depend strongly on the functional, and whose real carriers often hop as small polarons."}}, "run_times": {"this_property": ["r²SCAN+rVV10 single point with band energies, 5 runs (18 atoms, 32 k-points): from 8 s (bands at 17 k-points) to 47 s (bands at 320 k-points) on 16 vCPUs (Intel Xeon), summing to 2.2 min.", "BoltzTraP2, band interpolation and Boltzmann transport (18 atoms, 30 bands, 159 irreducible k-points): 6 s on 4 vCPUs (Intel Xeon).", "Together these used 35 vCPU-minutes."]}}